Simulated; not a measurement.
{"material": "amorphous Sn₅₄Al₂₄Zn₂₂ oxide", "family": "amorphous oxide semiconductors", "design": {"base": "Sn", "second": "Al", "second_percent": 24, "third": "Zn", "third_percent": 22, "fourth": null, "fourth_percent": 0}, "nominal_atomic_percent": {"Al": 9.02, "O": 62.41, "Sn": 20.3, "Zn": 8.27}, "method": "One cell of this glass, which learned potentials quenched from the melt and DFT then relaxed. One cell's values scatter about the glass's. Springs kept the hot anions from pairing. So fast a quench leaves more disorder than a real glass has, and the composition may really crystallise or unmix. VASP then calculated the cells in r²SCAN+rVV10 at one k-point, without spin. A cell counts as relaxed if no force is over 0.15 eV/Å. A learned potential proposes how the ions follow a strain or a field, and directions in which it slides are pinned. That can leave one cell's modulus a fifth too high. The moduli are Voigt's averages, an upper bound. Neighbours are counted within 1.32 times the cation's usual distance to its three nearest anions, and their means are over the cations. The mean bond length averages each kind of bond's median. The formation energy is from the elements' crystals and molecules, whose runs had their own cutoff and k-meshes, with no correction. The electrons' responses are plain r²SCAN's. ε∞ is from our DFT code, by perturbation theory on a 3×3×3 mesh, with the cells as VASP had relaxed them. The ions' part of κ is VASP's, with Born charges from a finite field at one k-point. The spectrum is VASP's, of independent electrons on a 3×3×3 mesh, with the empty bands raised by HSE06's shift. Tauc's line is fitted where α is 30,000 to 200,000 per cm, and no gap is given where it ends well below the cells' lowest transitions. The index is at 633 nm, from our DFT code's ε∞, with that spectrum's dispersion.", "check_against_measurements": {"summary": "Against measurements on dense films and bulk glasses of oxides and oxynitrides, this method's mean error, and its root-mean-square error in a change, were: density 1% low and 5% (45 cases); Young's modulus 18% low and 21% (29 cases); index 1% high and 3% (34 cases); dielectric constant κ 3% low and 37% (76 cases); Tauc gap 13% low and 23% (31 cases, and 1 with no value). Over amorphous materials of all sorts, they were 1% high and 2% for 50 bond lengths, and 1% high and 13% for 53 coordination numbers. No formation energy or thermal conductivity was compared. Those cases had ε∞ from VASP's finite field at one k-point, so the index and κ with our DFT code's ε∞ haven't been compared with measurements.", "properties": {"density": {"bar": "met", "least_change_taken_as_resolved": "12%"}, "Young's modulus": {"bar": "missed, with an error in a change of 21% (23% among films), against a bar of 11% and 64% for predicting no change", "least_change_taken_as_resolved": "26%"}, "refractive index": {"bar": "missed, with an error in a change of 4.1% among films, against a bar of 3.5% and 19% for predicting no change", "least_change_taken_as_resolved": "7%"}, "dielectric constant κ": {"bar": "missed, with an error in a change of 37% (45% among films), against a bar of 15% and 90% for predicting no change", "least_change_taken_as_resolved": "57%"}, "mean bond length": {"bar": "missed, with an error in a change of 2.7% among films, against a bar of 2% and 22% for predicting no change", "least_change_taken_as_resolved": "4%"}, "mean coordination number": {"bar": "missed, with an error in a change of 13% (15% among films), against a bar of 10% and 69% for predicting no change", "least_change_taken_as_resolved": "17%"}}}, "atoms_in_the_cell": {"Al": 8, "O": 60, "Sn": 20, "Zn": 8}, "density_g_per_cm3": 5.886, "youngs_modulus_gpa": 135.112, "mean_coordination": 5.361, "mean_bond_length_angstrom": 2.01, "formation_energy_ev_per_atom": -2.038, "static_dielectric_constant": 13.858, "refractive_index": 2.026, "tauc_gap_ev": 2.728, "bulk_modulus_gpa": 119.729, "shear_modulus_gpa": 51.494, "electronic_dielectric_constant": 3.953, "hse06_gap_between_levels_at_gamma_ev": 2.557, "failures": [], "structure_from_the_learned_potential": {"cubic_cell_side_angstrom": 10.487, "positions_angstrom": {"Al": [[2.51, 3.947, 3.101], [0.646, 2.696, 5.135], [2.482, 2.736, 8.32], [0.836, 1.375, 2.336], [9.557, 4.971, 5.715], [4.314, 0.216, 7.48], [2.461, 5.408, 7.591], [3.396, 2.252, 0.81]], "O": [[5.991, 5.71, 3.922], [2.663, 9.566, 5.859], [9.077, 6.003, 2.929], [3.702, 6.373, 0.731], [4.2, 4.831, 7.351], [7.082, 0.44, 2.305], [1.691, 4.438, 9.025], [7.103, 8.414, 4.226], [8.946, 6.802, 5.389], [9.508, 0.0, 9.028], [8.779, 3.6, 1.913], [5.568, 0.334, 8.771], [1.351, 1.444, 8.742], [9.327, 7.652, 9.309], [3.348, 9.504, 8.496], [0.616, 1.095, 6.095], [5.418, 10.323, 6.128], [6.743, 6.113, 1.47], [9.531, 2.917, 9.27], [3.398, 4.936, 4.35], [8.147, 1.126, 7.072], [0.108, 5.505, 0.447], [1.95, 3.692, 6.76], [7.26, 1.432, 10.095], [5.487, 4.21, 9.967], [9.326, 9.78, 4.378], [10.326, 1.925, 3.733], [8.036, 4.303, 4.941], [4.668, 9.179, 0.875], [2.025, 6.53, 6.255], [4.403, 0.055, 3.43], [2.617, 6.866, 8.74], [7.962, 5.366, 9.545], [8.896, 8.236, 1.524], [3.37, 8.065, 3.428], [7.222, 6.164, 7.081], [7.708, 8.923, 7.101], [4.874, 1.475, 1.348], [10.044, 5.671, 7.369], [2.278, 0.918, 1.135], [1.472, 10.378, 3.236], [3.608, 3.754, 1.722], [7.399, 1.359, 4.544], [0.272, 8.814, 6.87], [0.644, 7.906, 4.064], [0.32, 4.489, 4.509], [2.389, 2.618, 4.341], [7.306, 9.198, 10.219], [1.733, 5.582, 2.577], [1.252, 3.117, 1.953], [9.656, 3.168, 6.422], [6.125, 3.504, 2.329], [3.675, 1.843, 7.155], [5.747, 7.072, 9.407], [3.63, 2.416, 9.621], [2.142, 8.815, 0.383], [4.776, 7.531, 5.904], [6.531, 3.379, 7.655], [5.432, 2.785, 4.979], [9.909, 0.786, 1.354]], "Sn": [[5.743, 1.672, 3.263], [7.746, 7.169, 0.036], [3.907, 7.947, 9.878], [9.092, 7.929, 3.546], [6.106, 0.074, 0.626], [5.084, 5.008, 1.217], [2.975, 9.618, 2.085], [6.547, 6.858, 5.372], [7.41, 2.73, 6.016], [0.774, 9.807, 5.096], [4.365, 9.16, 4.893], [2.188, 6.59, 4.288], [7.476, 4.78, 3.019], [3.718, 3.414, 5.759], [9.912, 4.839, 9.192], [9.224, 7.599, 7.307], [6.037, 5.26, 8.377], [10.073, 1.568, 7.807], [10.437, 4.636, 2.323], [7.543, 10.346, 8.526]], "Zn": [[7.447, 10.013, 5.429], [2.015, 5.692, 0.115], [9.563, 9.62, 0.331], [2.127, 8.246, 7.317], [8.822, 0.862, 3.176], [5.634, 2.395, 9.176], [8.8, 2.218, 0.487], [1.931, 10.425, 9.736]]}}, "structure_relaxed_by_dft": {"cubic_cell_side_angstrom": 10.474, "positions_angstrom": {"Al": [[2.508, 3.945, 3.101], [0.645, 2.699, 5.133], [2.466, 2.737, 8.314], [0.844, 1.374, 2.329], [9.546, 4.97, 5.707], [4.305, 0.22, 7.479], [2.433, 5.403, 7.578], [3.402, 2.256, 0.812]], "O": [[5.973, 5.705, 3.901], [2.667, 9.551, 5.842], [9.072, 5.996, 2.927], [3.695, 6.372, 0.742], [4.172, 4.822, 7.348], [7.068, 0.405, 2.312], [1.665, 4.43, 9.01], [7.084, 8.41, 4.204], [8.942, 6.799, 5.378], [9.492, 10.455, 9.002], [8.772, 3.585, 1.905], [5.549, 0.324, 8.772], [1.334, 1.447, 8.739], [9.338, 7.658, 9.3], [3.338, 9.491, 8.489], [0.616, 1.101, 6.093], [5.414, 10.316, 6.129], [6.749, 6.113, 1.464], [9.507, 2.901, 9.252], [3.392, 4.933, 4.355], [8.115, 1.118, 7.062], [0.091, 5.495, 0.446], [1.927, 3.683, 6.746], [7.26, 1.409, 10.089], [5.489, 4.215, 9.972], [9.312, 9.77, 4.384], [10.319, 1.913, 3.73], [8.019, 4.311, 4.932], [4.645, 9.168, 0.874], [2.002, 6.532, 6.249], [4.395, 0.068, 3.426], [2.589, 6.847, 8.746], [7.958, 5.372, 9.522], [8.911, 8.219, 1.52], [3.375, 8.054, 3.42], [7.2, 6.14, 7.057], [7.693, 8.896, 7.087], [4.883, 1.477, 1.338], [10.027, 5.666, 7.357], [2.293, 0.92, 1.145], [1.479, 10.372, 3.237], [3.62, 3.743, 1.742], [7.406, 1.379, 4.526], [0.274, 8.818, 6.856], [0.649, 7.906, 4.042], [0.321, 4.482, 4.5], [2.389, 2.613, 4.333], [7.268, 9.155, 10.197], [1.731, 5.579, 2.574], [1.258, 3.115, 1.949], [9.63, 3.168, 6.415], [6.132, 3.491, 2.329], [3.656, 1.84, 7.148], [5.721, 7.067, 9.375], [3.619, 2.428, 9.609], [2.111, 8.801, 0.392], [4.76, 7.519, 5.889], [6.517, 3.375, 7.651], [5.424, 2.776, 4.978], [9.923, 0.766, 1.34]], "Sn": [[5.743, 1.669, 3.258], [7.757, 7.164, 0.036], [3.896, 7.933, 9.863], [9.09, 7.924, 3.54], [6.1, 0.057, 0.628], [5.08, 5.014, 1.235], [2.968, 9.6, 2.085], [6.535, 6.855, 5.355], [7.407, 2.735, 6.01], [0.78, 9.81, 5.086], [4.374, 9.156, 4.88], [2.189, 6.591, 4.285], [7.474, 4.775, 3.007], [3.71, 3.408, 5.757], [9.903, 4.818, 9.173], [9.228, 7.596, 7.296], [6.015, 5.256, 8.366], [10.05, 1.551, 7.796], [10.425, 4.631, 2.313], [7.523, 10.317, 8.516]], "Zn": [[7.45, 10.018, 5.422], [2.001, 5.703, 0.12], [9.627, 9.571, 0.307], [2.124, 8.248, 7.321], [8.814, 0.848, 3.149], [5.642, 2.395, 9.19], [8.802, 2.198, 0.489], [1.939, 10.431, 9.739]]}}, "run_times": ["r²SCAN response to a field in our DFT code, 4 runs (96 to 101 atoms): 24 to 40 s each on one H100."]}